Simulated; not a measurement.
{"series": "The resistance of grain boundaries in NiSi2 (fluorite): symmetric tilt about [-111]", "what_changes": "the tilt angle, which is 0° on (110). A member keeps its usual name, which may be another description of the same boundary.", "about": "These values are gathered from the members' own records, and the series may have further members that aren't given here. A pair of members is compared in the methods that have both. The methods disagree on it if two put it in opposite orders, each by more than any stated margin, and it's otherwise too close to tell if one is within that margin. Signs are counted likewise. A percentage is null where the mean size is within the margin. Agreement between methods doesn't show that they're right.", "quantities": [{"quantity": "the specific resistance at 300 K, in fΩ m²", "methods_and_checks": ["Landauer transmission from plane-wave DFT, in r²SCAN, PBEsol and LAK (the meta-GGA of Lebeda, Aschebrock and Kümmel), across one flat, ordered boundary that r²SCAN relaxed from potentials' proposals. The resistance leaves out the perfect crystals' ballistic one. We found no usable measurement of the resistance of a boundary or fault in such a compound. On elemental metals' clean boundaries this method missed its lab check, as in earlier studies, since real polycrystals resisted up to several times as much."], "members": [{"member": "Σ13 (431)[-111] symmetric tilt boundary, at 27.8°", "r²SCAN": 3.8, "PBEsol": 3.23, "LAK": 4.24}, {"member": "Σ7 (321)[-111] symmetric tilt boundary, at 38.2°", "r²SCAN": 3.97, "PBEsol": 3.37, "LAK": 4.43}, {"member": "Σ3 (112)[1-10] symmetric tilt boundary, at 60.0°", "r²SCAN": 2.03, "PBEsol": 1.8, "LAK": 2.19}], "agreement": {"margin": 0.02, "all methods": {"on_each_member's_sign": {"agree": 3, "disagree": 0}, "on_each_pair's_order": {"agree": 3, "disagree": 0}}, "PBEsol against r²SCAN": {"on_each_member's_sign": {"agree": 3, "disagree": 0}, "on_each_pair's_order": {"agree": 3, "disagree": 0}, "mean_difference": -0.467, "mean_absolute_difference_as_percent_of_the_mean_size": 14.3, "mean_absolute_difference_in_changes_between_members_as_percent_of_their_mean_size": 19.1}, "LAK against r²SCAN": {"on_each_member's_sign": {"agree": 3, "disagree": 0}, "on_each_pair's_order": {"agree": 3, "disagree": 0}, "mean_difference": 0.353, "mean_absolute_difference_as_percent_of_the_mean_size": 10.8, "mean_absolute_difference_in_changes_between_members_as_percent_of_their_mean_size": 15.5}}}]}